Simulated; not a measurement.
{"formula": "KLiFeBr4", "space_group": "I-4", "property": "Bader charges", "method": {"name": "r²SCAN+U+rVV10 (U = 2.5 eV on Fe), with Bader's analysis of the density", "program": "our DFT code", "known_error": "In our tests on over 100 crystals, our DFT code's and VASP's mean charges of an element differed by 0.01 e in the median, and by about 0.3 e at most, in perchlorates, where our DFT code's match a calculation with all the electrons."}, "notes": ["A Bader charge is not an oxidation state: in a salt it's usually smaller, and in an alloy it also counts how the atoms share the space.", "Our own script averages the atoms' charges, and gives any maximum of the density on a bond between two like atoms of a non-metal or metalloid to those atoms.", "The remaining notes are on the crystal's structure and ground state.", "In our tests on five chlorides and bromides, the gap in r²SCAN with a U was up to 1.5 eV too narrow.", "r²SCAN+U+rVV10 can choose the wrong magnetic order, or give one to a crystal that really has none."], "caution": "The crystal's structure or ground state is in some doubt; see the notes after the results.", "structure": {"cell": {"a": 7.205, "c": 8.589}, "sites": [["K", "2a", 0, 0, 0], ["Li", "2b", 0, 0, 0.5], ["Fe", "2c", 0, 0.5, 0.25], ["Br", "8g", 0.1839, 0.2377, 0.3564]], "relaxed_in": "r²SCAN+U+rVV10 (U = 2.5 eV on Fe)", "starting_structure": "a calculated one from the Alexandria database"}, "values": {"mean_charges_e": {"K": 0.86, "Li": 0.89, "Fe": 1.21, "Br": -0.74}, "mean_basin_volumes_Å3": {"K": 22.4, "Li": 3.8, "Fe": 15.2, "Br": 42.9}}, "ground_state": {"method": "r²SCAN+U+rVV10", "program": "our DFT code", "energy_above_hull_meV_per_atom": 97, "magnetic_order": "antiferromagnetic", "kind_of_order_is_decided_in_this_method": false}, "notes_on_the_results": {"notes": ["The basins leave out 4% of the cell, where the density is under 0.001 electrons per bohr³.", "The remaining notes are on the crystal's structure and ground state.", "The magnetic order is undecided, since the lowest states are too close to rank with confidence.", "The gap depends on the order: in r²SCAN+U+rVV10 and on the same k-points, another state, with a net moment of 4.0 μB per formula unit, has a gap that is 0.09 eV narrower."]}, "run_times": {"this_property": ["Our DFT code, r²SCAN+U+rVV10 single point with Bader charges (14 atoms, 96 k-points, spin-polarised): 45 s on 16 vCPUs (Intel Xeon)."]}}